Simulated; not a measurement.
{"title": "Sc dissolved in CsCl-type RuSi", "series": ["Guests in CsCl-type RuSi, on the Ru site", "Guests in CsCl-type RuSi, on the Si site", "Sc in silicides, on a metal's site", "Sc in silicides, on a non-metal's site"], "method": "Plane-wave PAW DFT in our DFT code, in a neutral periodic cell of the ideal crystal, of fixed size, at 0 K, with no zero-point energy or spin–orbit coupling. The learned potential PET-OMat-S 1.0 proposed starting structures, and gives none of the values. r²SCAN relaxed them with quicker settings: a 2×2×2 k-mesh, a smearing of 0.2 eV, coarser grids, larger cores for a host's late metals, and plane waves that fade out around 390 eV. r²SCAN's energies are single points at those structures, on a 6×6×6 mesh (interpolated from a coarser one) with that cutoff at 450 eV and a search for lower electronic and magnetic states, and are extrapolated from a smearing of 0.1 eV to none. PBEsol, RPBE and optB86b-vdW gave single points on the coarse mesh, with spin only where r²SCAN has moments and with those structures stretched to each one's own lattice, and take r²SCAN's correction for the mesh.", "definitions": "A solution energy is that of putting one guest atom in the crystal, and is positive where that costs energy. The guest comes from hexagonal close-packed Sc. A removed host atom goes to a reservoir at either of two limits. Each is where the host meets that pure element (hexagonal close-packed Ru; diamond-cubic Si) or, if that comes first, where the other element's vacancies cost nothing. Each method has its own limits, which are named as in r²SCAN. These are outer bounds, which ignore antisites, the host's other compounds and any that the guest would form. A relaxation volume is by how much the defect would swell a free crystal, from the cell's pressure. The strain energy is roughly what that swelling would take off the solution energy, and hasn't been taken off. A route's highest saddle includes the making of any vacancy, and so is its activation energy in equilibrium, along its easiest direction. Routes and sites that aren't listed aren't compared, and may be lower.", "known_errors": "These solution energies haven't been checked against measurements. In compounds, activation energies were on average 51% off the measured ones, and 9 of 10 were too high. That misses our mark for the values. In tests, a final mesh 1.6 times as dense moved 9 solution energies by 0.03 eV on average (0.9% of their size, and 0.06 eV at most). Cells of twice the size moved 15 solution energies by 0.05 eV on average (1.4% of their size, and 0.19 eV at most). VASP in our DFT code's place moved 9 solution energies by 0.01 eV on average (0.3% of their size, and 0.03 eV at most).", "doubts": ["Some of these results are doubtful; see the notes after them."], "host": {"name": "CsCl-type RuSi", "structure": "CsCl type", "space_group": "Pm-3m (221)", "r²SCAN lattice constants, Å": [2.914, 2.914, 2.914], "r²SCAN bulk modulus, GPa": 279, "supercell": "108 sites, at least 12.36 Å from their images", "formation energy, eV per atom": {"r²SCAN": -0.65, "PBEsol": -0.71, "RPBE": -0.6, "optB86b-vdW": -0.59}, "r²SCAN mean Bader charges, e": {"Ru": -0.78, "Si": 0.78}, "r²SCAN chemical potentials, in eV from the pure elements'": {"Si-rich": {"Ru": -1.3, "Si": 0.0}}}, "sites": {"on the Ru site": {"solution energy, eV": {"against pure Ru": {"r²SCAN": 2.17, "PBEsol": 1.87, "RPBE": 1.82, "optB86b-vdW": 1.64}, "Ru-rich (where Si vacancies cost nothing)": {"PBEsol": 1.36, "RPBE": 1.09, "optB86b-vdW": 1.06}, "Si-rich": {"r²SCAN": 0.87, "PBEsol": 0.44, "RPBE": 0.62, "optB86b-vdW": 0.46}}, "in r²SCAN": {"guest's nearest atoms' distances, Å": {"Si": [2.64, 2.64, 2.64, 2.64, 2.64, 2.64, 2.64, 2.64], "Ru": [2.9, 2.9, 2.9, 2.9, 2.92, 2.92]}, "guest's Bader charge, e": 1.4, "guest's Bader volume, Å³": 9.0, "guest's moment, μB": 0.0, "relaxation volume, Å³": 9.1, "those distances in the perfect crystal, Å": {"Si": [2.52, 2.52, 2.52, 2.52, 2.52, 2.52, 2.52, 2.52], "Ru": [2.91, 2.91, 2.91, 2.91, 2.91, 2.91]}, "guest's distance from the site, Å": 0.0, "largest move of a host atom, Å": 0.12, "strain energy of the fixed cell, eV": 0.05, "atoms around the guest (x y z from it, Å)": "Si -1.52 -1.52 1.53; Si -1.52 -1.52 -1.53; Si 1.52 -1.52 -1.53; Si 1.52 -1.52 1.53; Si -1.52 1.52 1.52; Si -1.52 1.52 -1.53; Si 1.52 1.52 -1.53; Si 1.52 1.52 1.52; Ru 0.00 -2.90 0.00; Ru -2.90 0.00 0.00; Ru 2.90 0.00 0.00; Ru 0.00 2.90 0.00; Ru 0.00 0.00 2.92; Ru 0.00 0.00 -2.92"}}, "on the Si site": {"solution energy, eV": {"against pure Si": {"PBEsol": -0.7, "RPBE": -0.74, "optB86b-vdW": -1.02}, "Ru-rich (where Si vacancies cost nothing)": {"PBEsol": -1.62, "RPBE": -1.21, "optB86b-vdW": -1.63}, "Si-rich": {"PBEsol": -0.7, "RPBE": -0.74, "optB86b-vdW": -1.02}}, "in r²SCAN": {"guest's nearest atoms' distances, Å": {"Ru": [2.61, 2.61, 2.61, 2.61, 2.61, 2.61, 2.61, 2.61], "Si": [2.9, 2.9, 2.91, 2.91, 2.91, 2.91]}, "guest's Bader charge, e": 1.47, "guest's Bader volume, Å³": 8.4, "guest's moment, μB": 0.0, "relaxation volume, Å³": 5.3, "those distances in the perfect crystal, Å": {"Ru": [2.52, 2.52, 2.52, 2.52, 2.52, 2.52, 2.52, 2.52], "Si": [2.91, 2.91, 2.91, 2.91, 2.91, 2.91]}, "guest's distance from the site, Å": 0.0, "largest move of a host atom, Å": 0.09, "strain energy of the fixed cell, eV": 0.02, "atoms around the guest (x y z from it, Å)": "Ru -1.51 -1.51 1.51; Ru -1.51 -1.51 -1.51; Ru 1.51 -1.51 1.51; Ru 1.51 1.51 1.51; Ru -1.51 1.51 1.51; Ru 1.51 1.51 -1.51; Ru 1.51 -1.51 -1.51; Ru -1.51 1.51 -1.51; Si 0.00 0.00 2.90; Si 0.00 0.00 -2.90; Si -2.91 0.00 0.00; Si 0.00 -2.91 0.00; Si 2.91 0.00 0.00; Si 0.00 2.91 0.00"}}}, "compared": {"Ru-rich (where Si vacancies cost nothing)": {"lowest of these sites": {"r²SCAN": "Si site", "PBEsol": "Si site", "RPBE": "Si site", "optB86b-vdW": "Si site"}, "each route's highest saddle over the guest on its lowest site, or in a pair with a vacancy where that lies lower, eV": {"by Ru vacancies": {"r²SCAN": 6.61, "PBEsol": 7.86, "RPBE": 6.39, "optB86b-vdW": 7.12}, "by Si vacancies": {"r²SCAN": 3.56, "PBEsol": 3.36, "RPBE": 3.09, "optB86b-vdW": 3.22}}, "such a pair's depth under the lowest site, with its vacancy paid for and with no clusters, eV": {"on Si sites": {"r²SCAN": -0.12, "PBEsol": -0.05, "RPBE": 0.03, "optB86b-vdW": 0.03}}, "lowest of these routes": {"r²SCAN": "by Si vacancies", "PBEsol": "by Si vacancies", "RPBE": "by Si vacancies", "optB86b-vdW": "by Si vacancies"}}, "Si-rich": {"lowest of these sites": {"r²SCAN": "Si site", "PBEsol": "Si site", "RPBE": "Si site", "optB86b-vdW": "Si site"}, "each route's highest saddle over the guest on its lowest site, eV": {"by Ru vacancies": {"r²SCAN": 5.8, "PBEsol": 5.1, "RPBE": 4.95, "optB86b-vdW": 5.28}, "by Si vacancies": {"r²SCAN": 3.83, "PBEsol": 4.28, "RPBE": 3.53, "optB86b-vdW": 3.79}}, "lowest of these routes": {"r²SCAN": "by Si vacancies", "PBEsol": "by Si vacancies", "RPBE": "by Si vacancies", "optB86b-vdW": "by Si vacancies"}}}, "notes_on_the_results": {"doubts": ["In r²SCAN the guest and a vacancy on the Ru sites still attract by 0.36 eV when 5.05 Å apart. If that comes from the cell's size, that site's solution, binding and activation energies are off by up to as much.", "The route by Ru vacancies has doubts, which its own record lists."]}, "run_times": ["r²SCAN relaxation of the perfect supercell, in our DFT code (108 atoms): 90 s on 16 vCPUs (Intel Xeon).", "r²SCAN single points at the full cutoff, on the fine mesh with a search for lower electronic states, and on the coarse mesh, in our DFT code, 3 runs (108 atoms): 39 to 45 s each on one H100.", "single points in PBEsol, RPBE, optB86b-vdW, in our DFT code, 3 runs (108 atoms): 10 to 21 s each on one H100.", "relaxations of a reference crystal or molecule in each functional, in our DFT code, 8 runs (2 to 8 atoms): 6 to 20 s each on 8 vCPUs (AMD EPYC).", "a search for single sites' forms with the learned potential PET-OMat-S 1.0, which only proposes structures, 2 runs (108 atoms): 45 s each on 4 vCPUs (AMD EPYC).", "r²SCAN relaxations of one site, in our DFT code, 2 runs (108 atoms): 58 to 61 s each on 8 vCPUs (AMD EPYC 9755)."]}